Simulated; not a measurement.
{"formula": "Na2MgMnCl6", "space_group": "R3", "property": "Bader charges", "method": {"name": "r²SCAN+U (U = 1.7 eV on Mn), with Bader's analysis of the density", "program": "our DFT code", "known_error": "In our tests on over 100 crystals, our DFT code's and VASP's mean charges of an element differed by 0.01 e in the median, and by about 0.3 e at most, in perchlorates, where our DFT code's match a calculation with all the electrons."}, "notes": ["A Bader charge is not an oxidation state: in a salt it's usually smaller, and in an alloy it also counts how the atoms share the space.", "Our own script averages the atoms' charges, and gives any maximum of the density on a bond between two like atoms of a non-metal or metalloid to those atoms.", "The remaining notes are on the crystal's structure and ground state.", "In our tests on five chlorides and bromides, the gap in r²SCAN with a U was up to 1.5 eV too narrow.", "r²SCAN+U can choose the wrong magnetic order, or give one to a crystal that really has none."], "structure": {"cell": {"a": 6.693, "c": 17.497}, "sites": [["Na", "3a", 0, 0, 0], ["Na", "3a", 0, 0, 0.499], ["Mg", "3a", 0, 0, 0.7045], ["Mn", "3a", 0, 0, 0.2051], ["Cl", "9b", 0.0547, 0.7159, 0.7803], ["Cl", "9b", 0.0571, 0.3445, 0.2814]], "relaxed_in": "r²SCAN+U (U = 1.7 eV on Mn)", "starting_structure": "a calculated one from the Alexandria database"}, "values": {"mean_charges_e": {"Na": 0.89, "Mg": 1.75, "Mn": 1.48, "Cl": -0.83}, "mean_basin_volumes_Å3": {"Na": 9.4, "Mg": 5.6, "Mn": 11.5, "Cl": 31.5}}, "ground_state": {"method": "r²SCAN+U", "program": "our DFT code", "energy_above_hull_meV_per_atom": 27, "magnetic_order": "antiferromagnetic"}, "run_times": {"this_property": ["Our DFT code, r²SCAN+U single point with Bader charges (20 atoms, 108 k-points, spin-polarised): 39 s on 16 vCPUs (Intel Xeon)."]}}